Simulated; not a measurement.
{"formula": "Na2InO2F", "space_group": "Pmmn", "property": "Bader charges", "method": {"name": "r²SCAN, with Bader's analysis of the density", "program": "our DFT code", "known_error": "In our tests on over 100 crystals, our DFT code's and VASP's mean charges of an element differed by 0.01 e in the median, and by about 0.3 e at most, in perchlorates, where our DFT code's match a calculation with all the electrons."}, "notes": ["A Bader charge is not an oxidation state: in a salt it's usually smaller, and in an alloy it also counts how the atoms share the space.", "Our own script averages the atoms' charges, and gives any maximum of the density on a bond between two like atoms of a non-metal or metalloid to those atoms.", "The remaining notes are on the crystal's structure and ground state.", "The gap in r²SCAN is typically 20 to 30% too narrow, by our tests."], "values": {"mean_charges_e": {"Na": 0.88, "In": 1.87, "O": -1.37, "F": -0.89}, "mean_basin_volumes_Å3": {"Na": 7.8, "In": 12.1, "O": 14.8, "F": 16.2}}, "structure": {"origin_choice": 2, "cell": {"a": 3.217, "b": 4.574, "c": 9.973}, "sites": [["Na", "2a", 0.25, 0.25, 0.085], ["Na", "2a", 0.25, 0.25, 0.7603], ["In", "2a", 0.25, 0.25, 0.4078], ["O", "2b", 0.25, 0.75, 0.4376], ["O", "2b", 0.25, 0.75, 0.731], ["F", "2b", 0.25, 0.75, 0.079]], "relaxed_in": "r²SCAN", "starting_structure": "a calculated one, made by putting other elements into a structure from the Materials Project or the Crystallography Open Database and relaxing it with the learned potential PET-OMat"}, "ground_state": {"method": "r²SCAN", "program": "our DFT code", "energy_above_hull_meV_per_atom": 27, "magnetic_order": "none"}, "run_times": {"this_property": ["Our DFT code, r²SCAN single point with Bader charges (12 atoms, 270 k-points): 28 s on 4 vCPUs (Intel Xeon)."]}}